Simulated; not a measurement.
{"formula": "CaLaNi2Pt6B2", "space_group": "Cmmm", "property": "relaxed structure and formation energy", "method": {"name": "r²SCAN", "program": "our DFT code", "known_error": "On magnetic metals in our tests, it missed measured formation enthalpies by 0.08 eV per atom and volumes by 2% on average. Its competing phases and elements may have used any of our builds. Put on one zero, their energies agreed within 0.13 meV per atom in nine of ten, but about one magnetic run in fifty ended in another state."}, "notes": ["A learned potential took the relaxation's first steps, and DFT finished it. No distortion of lower symmetry was looked for, except any that an order of spins or orbitals brings, so the crystal may be unstable against one.", "The values with spin–orbit coupling rest on a further run, with no atom moved and the spins started along c. All the others leave it out. In our tests on six compounds, our DFT code and VASP differed by 0.01 eV per atom on average in the coupling's effect on the formation energy.", "The hull is built from a list of measured and predicted phases of these elements, in the same method. Most of those were relaxed by a learned potential and then loosely by DFT, which in a few left the potential's cell as it was.", "In our tests the cohesive energies of 22 transition metals missed by 0.4 eV per atom on average, and a compound carries its elements' errors in proportion.", "The states at the Fermi level are averaged over about 0.1 eV.", "A label such as Pt1 counts that element's sites, in the structure's order.", "Our list of phases has no other structure of this formula, so none was compared."], "caution": "Some of these results are doubtful; see the notes after them.", "structure": {"cell": {"a": 5.452, "b": 9.43, "c": 7.238}, "sites": [["Ca", "2a", 0, 0, 0], ["La", "2d", 0, 0, 0.5], ["Ni", "4j", 0, 0.3442, 0.5], ["Pt", "4l", 0, 0.5, 0.2036], ["Pt", "8m", 0.25, 0.25, 0.2127], ["B", "4i", 0, 0.3296, 0]], "relaxed_in": "r²SCAN", "before_relaxation": {"source": "a calculated one from the Open Quantum Materials Database", "space_group": "P6/mmm", "cell": {"a": 5.468, "c": 7.313}, "sites": [["Ca", "1a", 0, 0, 0], ["La", "1b", 0, 0, 0.5], ["Ni", "2d", "1/3", "2/3", 0.5], ["Pt", "6i", 0.5, 0, 0.2095], ["B", "2c", "1/3", "2/3", 0]]}}, "values": {"formation_energy_eV_per_atom": -0.74, "energy_above_hull_meV_per_atom": 40, "cohesive_energy_eV_per_atom": 5.89, "band_gap_eV": 0.0, "states_at_fermi_level_per_eV_per_atom": 0.46, "unenhanced_sommerfeld_coefficient_mJ_per_K2_per_mol_of_atoms": 1.08, "density_g_per_cm3": 13.28, "volume_Å3_per_atom": 15.51, "magnetic_order": "antiferromagnetic", "kind_of_order_is_decided_in_this_method": false, "net_moment_μB_per_formula_unit": 0.0, "formation_energy_with_spin_orbit_eV_per_atom": -0.721, "band_gap_with_spin_orbit_eV": 0.0, "states_at_fermi_level_with_spin_orbit_per_eV_per_atom": 0.48, "dimensions_of_bonding": 3, "is_polar": false, "nearest_neighbours_Å": {"Pt–B": 2.18, "Ni–Pt": 2.6, "Ca–Pt": 3.1, "La–Ni": 3.1}, "neighbours": {"Ca": "12 Pt (4 at 3.10 and 8 at 3.13 Å), 6 B (2 at 3.11 and 4 at 3.16 Å) and 2 La at 3.62 Å", "La": "6 Ni (4 at 3.10 and 2 at 3.25 Å), 12 Pt (8 at 3.43 and 4 at 3.47 Å) and 2 Ca at 3.62 Å", "Ni": "6 Pt (2 at 2.60 and 4 at 2.64 Å), 3 Ni (1 at 2.94 and 2 at 3.25 Å) and 3 La (2 at 3.10 and 1 at 3.25 Å)", "Pt1": "2 B at 2.18 Å (95° apart), 2 Ni at 2.60 Å, 5 Pt (4 at 2.72 and 1 at 2.95 Å), 2 Ca at 3.10 Å and 2 La at 3.47 Å", "Pt2": "2 B at 2.19 Å (91° apart), 2 Ni at 2.64 Å, 4 Pt (2 at 2.72 and 2 at 2.73 Å), 2 Ca at 3.13 Å and 2 La at 3.43 Å [1 more Pt at 3.08 Å]", "B": "6 Pt (2 at 2.18 and 4 at 2.19 Å) and 3 Ca (1 at 3.11 and 2 at 3.16 Å)"}, "lowest_mixture_of_other_formulas": [{"formula": "CaLaPt8B2", "space_group": "P6/mmm", "share_of_atoms": 0.333, "formation_energy_eV_per_atom": -0.851, "structure_is_from": "OQMD"}, {"formula": "LaPt3B", "space_group": "P4mm", "share_of_atoms": 0.278, "formation_energy_eV_per_atom": -0.98, "structure_is_by_analogy": true}, {"formula": "Ni3B", "space_group": "Pnma", "share_of_atoms": 0.222, "formation_energy_eV_per_atom": -0.241, "structure_is_from": "the Materials Project"}, {"formula": "CaPt2", "space_group": "Fd-3m", "share_of_atoms": 0.167, "formation_energy_eV_per_atom": -1.024, "structure_is_from": "the Materials Project"}], "energy_above_that_mixture_meV_per_atom": 40}, "notes_on_the_results": {"notes": ["The crystal's relaxation began in space group P6/mmm with 12 atoms in the primitive cell, and didn't keep that symmetry.", "The formation energy is relative to fcc Ca, double hcp La, ferromagnetic fcc Ni, fcc Pt and α-rhombohedral B.", "The magnetic order is undecided, since the lowest states are too close to rank with confidence. Only some starts reach its moments, and DFT often gives such a metal moments that the real one lacks, so this one's may not be real."]}, "run_times": {"relaxation_and_ground_state": ["The learned potential PET-OMat, first guess at the structure, which DFT may not use (12 atoms): 11 s on 4 vCPUs (AMD EPYC).", "Our DFT code, r²SCAN single point, 12 runs (12 atoms): from 9 s (240 k-points, light settings) to 30 s (245 k-points, spin-polarised, light settings) on 4 vCPUs (AMD EPYC), summing to 3.2 min.", "Our DFT code, r²SCAN single point, 8 runs (24 atoms, spin-polarised): from 12 s (147 k-points, light settings) to 85 s (350 k-points) on 16 vCPUs (AMD EPYC), summing to 5.1 min.", "Our DFT code, r²SCAN relaxation, 6 runs: from 7 s (12 atoms, 245 k-points, 5 steps) to 2.5 min (24 atoms, 350 k-points, spin-polarised, 7 steps) on 16 vCPUs (AMD EPYC), summing to 5.7 min.", "Our DFT code, r²SCAN single point with band energies (24 atoms, 350 k-points, bands at 135 k-points, spin-polarised): 2.2 min on 16 vCPUs (AMD EPYC).", "Our DFT code, r²SCAN single point with density of states (24 atoms, 64 k-points, 512-point k-mesh for the density of states, spin-polarised): 58 s on 16 vCPUs (AMD EPYC).", "Our DFT code, r²SCAN+SOC single point with density of states (24 atoms, 64 k-points, 512-point k-mesh for the density of states): 3.6 min on 16 vCPUs (AMD EPYC).", "Together these used 4.9 vCPU-hours."]}}